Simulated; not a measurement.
{"formula": "RbY(TeO3)2", "space_group": "Pnma", "property": "the band gap as a Kohn–Sham gap plus an explicit derivative discontinuity", "method": {"name": "the GLLB-SC potential, starting from the crystal as relaxed in r²SCAN", "program": "GPAW 26.7.0", "run_in": "GLLB-SC", "in_general": "Kuisma and colleagues' potential (2010) models exact exchange, and jumps when an electron is added. It runs self-consistently on the ground state's structure, in any antiferromagnetic order, without spin–orbit coupling. Against measured gaps (Tran and Blaha's list, 2017), at measured cells, ours err by 0.35 eV without bias for 29 common s–p semiconductors. They average 0.8 eV too high for 19 wide-gap insulators, and 0.9 too low for four copper(I) compounds. GPAW gives the levels and the discontinuity, and our own scripts find the band edges. Any check in JDFTx uses pseudopotentials from an atomic solver of our own, since it can't read GPAW's files."}, "structure": {"cell": {"a": 13.821, "b": 6.062, "c": 8.679}, "sites": [["Rb", "4c", 0.1338, 0.25, 0.0045], ["Y", "4c", 0.4073, 0.25, 0.7875], ["Te", "4c", 0.1954, 0.25, 0.506], ["Te", "4c", 0.4232, 0.25, 0.2165], ["O", "4c", 0.3273, 0.25, 0.5571], ["O", "4c", 0.4778, 0.25, 0.0203], ["O", "8d", 0.0081, 0.5143, 0.8003], ["O", "8d", 0.1985, 0.0131, 0.3691]], "relaxed_in": "r²SCAN", "starting_structure": "a measured one from the Crystallography Open Database"}, "values": {"band_gap_in_GLLB-SC_in_eV": 5.21, "excess_of_the_least_direct_gap_over_the_band_gap_in_GLLB-SC_in_eV": 0}, "notes_on_the_results": {"notes": ["Band gap in GLLB-SC, by GPAW, on the structure that r²SCAN gave: 5.21 eV, direct, at Γ.", "The Kohn–Sham levels lie 3.71 eV apart, and the derivative discontinuity raises the empty ones by 1.50 eV.", "Band gap in r²SCAN itself, by our DFT code in the ground state: 3.50 eV, direct, at Γ."]}, "run_times": {"this_calculation": ["GPAW, GLLB-SC ground state and band-edge search (40 atoms, 12 k-points): 69 min on 16 vCPUs (Intel Xeon)."]}}